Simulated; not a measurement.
{"formula": "Ge3Ir2Te3", "space_group": "R-3", "property": "relaxed structure and formation energy", "method": {"name": "r²SCAN", "program": "our DFT code", "known_error": "On compounds other than oxides and halides in our tests, it missed measured formation enthalpies by 0.06 eV per atom and volumes by 1.6% on average. Its competing phases and elements may have used any of our builds. Put on one zero, their energies agreed within 0.13 meV per atom in nine of ten, but about one magnetic run in fifty ended in another state."}, "notes": ["A learned potential took the relaxation's first steps, and DFT finished it. No distortion of lower symmetry was looked for, except any that an order of spins or orbitals brings, so the crystal may be unstable against one.", "The values with spin–orbit coupling rest on a further run, with no atom moved. All the others leave it out. In our tests on six compounds, our DFT code and VASP differed by 0.01 eV per atom on average in the coupling's effect on the formation energy.", "The hull is built from a list of measured and predicted phases of these elements, in the same method. Most of those were relaxed by a learned potential and then loosely by DFT, which in a few left the potential's cell as it was.", "In our tests the cohesive energies of 22 transition metals missed by 0.4 eV per atom on average, and a compound carries its elements' errors in proportion.", "A label such as Ge1 counts that element's sites, in the structure's order.", "The formation energy is relative to diamond Ge, fcc Ir and trigonal Te."], "caution": "Some of these results are doubtful; see the notes after them.", "values": {"formation_energy_eV_per_atom": -0.399, "energy_above_hull_meV_per_atom": 0, "cohesive_energy_eV_per_atom": 4.49, "band_gap_eV": 0.86, "gap_is_direct": true, "least_direct_gap_eV": 0.86, "density_g_per_cm3": 8.95, "volume_Å3_per_atom": 22.85, "magnetic_order": "none", "formation_energy_with_spin_orbit_eV_per_atom": -0.384, "band_gap_with_spin_orbit_eV": 0.85, "least_direct_gap_with_spin_orbit_eV": 0.85, "dimensions_of_bonding": 3, "is_polar": false, "nearest_neighbours_Å": {"Ge–Ir": 2.42, "Ir–Te": 2.64}, "neighbours": {"Ge1": "2 Ir at 2.42 and 2.45 Å (130° apart) and 3 Te (1 at 2.74, 1 at 2.93 and 1 at 3.35 Å) [GeTe₃, with angles of 83, 87 and 153°; 2 more Te at 3.60 to 3.63 Å]", "Ge2": "2 Ir at 2.43 and 2.44 Å (130° apart) and 3 Te (1 at 2.74, 1 at 2.93 and 1 at 3.37 Å) [GeTe₃, with angles of 82, 88 and 155°; 2 more Te at 3.58 to 3.66 Å]", "Ir1": "3 Ge at 2.45 Å and 3 Te at 2.64 Å", "Ir2": "3 Ge (1 at 2.42, 1 at 2.43 and 1 at 2.44 Å) and 3 Te (1 at 2.66, 1 at 2.67 and 1 at 2.69 Å)", "Te1": "2 Ir at 2.64 and 2.69 Å and 3 Ge (1 at 2.74, 1 at 2.93 and 1 at 3.35 Å)", "Te2": "2 Ir at 2.66 and 2.67 Å and 3 Ge (1 at 2.74, 1 at 2.93 and 1 at 3.37 Å)"}, "shortest_distances_of_other_pairs_Å": {"Ge–Ge": 3.43}, "lowest_mixture_of_other_formulas": [{"formula": "GeIrTe", "space_group": "P2_1/c", "share_of_atoms": 0.75, "formation_energy_eV_per_atom": -0.451, "structure_is_from": "Alexandria"}, {"formula": "GeTe", "space_group": "R-3m", "share_of_atoms": 0.25, "formation_energy_eV_per_atom": -0.066, "structure_is_from": "Alexandria"}], "energy_above_that_mixture_meV_per_atom": -44}, "structure": {"cell": {"a": 12.724, "c": 15.642}, "sites": [["Ge", "18f", 0.0012, 0.1643, 0.3399], ["Ge", "18f", 0.0555, 0.7858, 0.9452], ["Ir", "6c", 0, 0, 0.2576], ["Ir", "18f", 0.0015, 0.4972, 0.7454], ["Te", "18f", 0.0225, 0.1847, 0.8341], ["Te", "18f", 0.0515, 0.5972, 0.0982]], "relaxed_in": "r²SCAN", "before_relaxation": {"source": "a calculated one from the Alexandria database", "space_group": "R-3", "cell": {"a": 12.819, "c": 15.754}, "sites": [["Ge", "18f", 0.0005, 0.1638, 0.3397], ["Ge", "18f", 0.0549, 0.7851, 0.9455], ["Ir", "6c", 0, 0, 0.257], ["Ir", "18f", 0.0015, 0.4976, 0.7459], ["Te", "18f", 0.0225, 0.1852, 0.8339], ["Te", "18f", 0.0508, 0.5969, 0.098]]}}, "notes_on_the_results": {"notes": ["Through its 3 Te, each Ge shares an edge with 1 Ge, and corners with 4 Ge (Ge–Te–Ge 66 to 98°) and 6 Ir. Through its 3 Te, each Ir shares corners with 9 Ge and 3 Ir (Ir–Te–Ir 120°).", "Learned potentials relaxed some other structures of this formula and put them higher, and DFT didn't calculate them. The nearest is in space group C2/m, and is estimated to lie about 240 meV per atom higher.", "The relaxed crystal is itself among the listed phases, one from Alexandria.", "No moments survive from a start with parallel spins.", "The band gap is direct, at Γ.", "Without spin–orbit coupling, a narrow gap in r²SCAN of a compound of Sb, Te, Hg or Tl can be too wide as well as too narrow."]}, "run_times": {"relaxation_and_ground_state": ["The learned potential PET-MAD, first guess at the structure, which DFT may not use (32 atoms): 12 s on 4 vCPUs (Intel Xeon).", "Our DFT code, r²SCAN single point, 4 runs (32 atoms): from 19 s (3×3×3 k-mesh) to 3.0 min (3×3×3 k-mesh, spin-polarised) on 4 vCPUs, summing to 5.0 min.", "Our DFT code, r²SCAN relaxation (32 atoms, 32 k-points, 5 steps): 15 s on 16 vCPUs (AMD EPYC).", "Our DFT code, r²SCAN single point with band energies, 2 runs (32 atoms, 32 k-points): 22 s (bands at 3 k-points) and 83 s (bands at 55 k-points) on 4 vCPUs.", "Our DFT code, r²SCAN+SOC single point with band energies (32 atoms, 3×3×3 k-mesh, bands at 9 k-points): 60 s on 16 vCPUs (AMD EPYC).", "Together these used 48 vCPU-minutes."]}}